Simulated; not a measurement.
{"property": "hyperfine couplings of a paramagnetic defect, as ESR and ENDOR would see them", "host": "Hf₀.₅Zr₀.₅O₂ in hafnia's polar orthorhombic form, with Hf and Zr in alternate (001) planes", "formula": "HfZrO4", "defect": "Ga on a site of Hf next to Si on a site of Hf", "symbol": "Ga_Hf–Si_Hf", "charge": 0, "spin_S": "1/2", "method": "Every coupling is calculated by DFT, and not measured, in the plane-wave PAW program VASP 6.6.1 (a patched build), with the tensors as in Szász, Hornos, Marsman and Gali (Phys. Rev. B 88, 075202). Each is under its method's name: the screened hybrid HSE06; DD-PBE0, an unscreened hybrid with a share of 1/ε∞ = 0.205 of exact exchange (with ε∞ from r²SCAN in our DFT code); the meta-GGA r²SCAN; or the GGA PBEsol. With less exact exchange a trapped carrier tends to spread further. The cell has 144 sites, on r²SCAN's lattice from our DFT code, with the Γ point alone, a cutoff of 405 eV and the PAW files Ga_d_GW, Hf_sv, O, Si_GW and Zr_sv_GW. The starting structure and the spin came from an earlier search over sites, shapes and spins, in r²SCAN and HSE06 in our DFT code. HSE06 relaxed it at that spin, aiming at forces under 0.05 eV/Å. Each method was then made self-consistent at that one structure and spin, from HSE06's orbitals. The contact term includes VASP's perturbative term for the core's polarisation at O, which VASP finds with a GGA's potential in every method. It leaves out the frozen core's polarisation at Ga, Hf, Si and Zr. No quadrupole coupling is given for Hf, as the field gradient there depends too much on the PAW file or on spin–orbit coupling. The calculation is scalar-relativistic, with no spin–orbit coupling, and so has no g shift and no orbital term. It has no vibrations either. Nuclear spins, moments and abundances are from EasySpin's table, after Stone (IAEA INDC(NDS)-0658 and 0650).", "lab_check": "For nuclei other than transition-metal guests' own, the method passed its check against 73 measured couplings of 45 centres: HSE06's median error in a coupling's size was 7%, with 65 within 30%. DD-PBE0's was 7%, r²SCAN's 10% and PBEsol's 19%. HSE06's median error in 16 measured quadrupole couplings' sizes was 8%, and 58 of 71 centres had the point group of their source's model. Signs weren't checked, and many of the measured values were read from abstracts or from others' tables. Another 8 measured centres have no finished calculation.", "known_error": "In tests in HSE06 on a few centres, the largest coupling of the atom with the most spin changed by up to 7% in a cell twice as large (5 centres, in SiC, AlN, Si₃N₄ and HfO₂), by up to 3% with a higher cutoff and finer grids (9 centres), and by under 1% when relaxed further (10). In the first two of those tests, weaker couplings changed by up to 11% and 6%. All of those were at the Γ point. For five more centres in smaller cells of InGaZnO₄, In₂O₃ and ZnO, three of them at a mean-value point, the higher cutoff and finer grids changed none by over 4%. In narrower gaps the spin reaches further, and the errors are larger: for Se⁺ in Si, in PBEsol, 512 sites on a mesh changed the nearest Si's coupling by about 20%, and a weaker one by over a factor of two. Each PAW file was tested on a few small radicals or free ions, against all-electron X2C in PySCF in the same functional, with the coupling's operator by our own code. Each isotope below has VASP's error in a for the worst test with s-like spin, and for the worst with pure p or d spin, whose a comes from polarisation alone, where there was such a test. Those errors are percentages of the all-electron HSE06 value, and a positive one lies on the side away from zero. With p or d spin, much of r²SCAN's and PBEsol's difference from HSE06 in a is this error in the core's treatment, so b and the atoms' spins compare the functionals more fairly. The field gradients weren't tested in that way. Quadrupole couplings of B, Zn, Ga, Ge and In may be somewhat off. Searching 61 defects again, with three times the random moves, found a lower state at 7 of their 183 stable charges (4%).", "definitions": "Couplings are for H = S·A·I, with the state's whole spin S, and include the sign of the isotope's magnetic moment. The isotropic part a is the contact term. The axial part b is half of the dipolar principal value of largest size, so an axial tensor has a + 2b along its axis and a − b across it. At g = 2, 28.0 MHz splits a line by 1 mT. Vzz is the electric field gradient's principal value of largest size, and η is |Vxx − Vyy|/|Vzz|. In the methods other than HSE06, b and Vzz are from the principal values whose axes lie nearest to HSE06's. An atom's spin is the net spin, in electrons, of all the space that is nearer to it than to any other atom, so a vacancy's is shared among its neighbours. The parts by angular momentum are those within its PAW sphere, which misses much of a diffuse orbital and can take in some of a neighbour's. Places are in Å from the defect's middle. They and the axes are in the Cartesian frame of the primitive cell below. A small v is a vacancy.", "notes": ["The search met a lower state, at this charge or another, in which the host had rearranged further or another defect had formed. That state wasn't taken as a start.", "A small a of Zr is rough, and wasn't used in finding the point group. The couplings were calculated with VASP's fine grid doubled. "], "structure_in_HSE06": {"in_words": "One Si lies 0.44 Å from a 7-fold site of Hf, with 6 O at 1.74 to 1.91 Å. One Ga lies on a 7-fold site of Hf, with 5 O at 1.89 to 2.41 Å. Those two atoms are 4.14 Å apart.", "atoms_as_element_x_y_z_spin": ["Si 1.55 1.37 0.07 -0.01", "Ga -1.55 -1.37 -0.07 0.00", "O 0.73 0.19 -0.92 0.71", "O 0.16 2.26 0.78 0.00", "O 1.75 0.33 1.51 0.00", "O 2.58 2.51 1.03 0.00", "O 2.08 2.51 -1.31 0.00", "O -2.25 0.15 -0.93 0.02", "O 2.90 0.32 -0.77 0.27", "O -2.76 -2.40 0.99 0.00", "O -0.86 -0.45 1.51 0.00", "O -0.48 -2.41 -1.33 0.00", "O -0.10 -2.86 1.16 0.00", "O -3.16 -2.57 -1.54 0.00"]}, "spin_on_all_atoms_by_element": {"HSE06": {"Ga": 0.0, "Hf": 0.0, "O": 1.02, "Si": -0.01, "Zr": -0.01}, "DD-PBE0": {"Ga": 0.0, "Hf": 0.0, "O": 1.02, "Si": -0.01, "Zr": -0.01}, "r²SCAN": {"Ga": 0.0, "Hf": 0.0, "O": 1.02, "Si": -0.01, "Zr": -0.01}, "PBEsol": {"Ga": 0.0, "Hf": 0.0, "O": 1.01, "Si": -0.01, "Zr": -0.01}}, "isotopes": {"²⁹Si": {"I": "1/2", "γ/2π_MHz/T": -8.465, "natural_abundance_percent": 4.6832, "tests_on_radicals": {"with s-like spin": {"all_electron_a_in_HSE06_MHz": -416, "VASP's_error_percent": {"HSE06": 1, "r²SCAN": -5, "PBEsol": 2}}, "with pure p spin": {"all_electron_a_in_HSE06_MHz": -145, "VASP's_error_percent": {"HSE06": 3, "r²SCAN": -15, "PBEsol": 8}}, "VASP's_error_in_b_in_HSE06_percent": -1}}, "⁶⁹Ga": {"I": "3/2", "γ/2π_MHz/T": 10.248, "Q_barn": 0.171, "natural_abundance_percent": 60.108, "tests_on_radicals": {"with s-like spin": {"all_electron_a_in_HSE06_MHz": 1783, "VASP's_error_percent": {"HSE06": -1, "r²SCAN": -3, "PBEsol": 0}}, "with pure p spin": {"all_electron_a_in_HSE06_MHz": -310, "VASP's_error_percent": {"HSE06": 22, "r²SCAN": 31, "PBEsol": 5}}, "VASP's_error_in_b_in_HSE06_percent": -2}}, "¹⁷O": {"I": "5/2", "γ/2π_MHz/T": -5.774, "Q_barn": -0.0256, "natural_abundance_percent": 0.038, "tests_on_radicals": {"with s-like spin": {"all_electron_a_in_HSE06_MHz": -275, "VASP's_error_percent": {"HSE06": 3, "r²SCAN": 15, "PBEsol": 6}}, "with pure p spin": {"all_electron_a_in_HSE06_MHz": -58.8, "VASP's_error_percent": {"HSE06": 5, "r²SCAN": 69, "PBEsol": 19}}, "VASP's_error_in_b_in_HSE06_percent": 2}}, "¹⁷⁷Hf": {"I": "7/2", "γ/2π_MHz/T": 1.728, "Q_barn": 3.37, "natural_abundance_percent": 18.6, "tests_on_radicals": {"with pure d spin": "none", "with s-like spin": {"all_electron_a_in_HSE06_MHz": 511, "VASP's_error_percent": {"HSE06": 10, "r²SCAN": 10, "PBEsol": 12}}, "VASP's_error_in_b_in_HSE06_percent": -7}}, "⁹¹Zr": {"I": "5/2", "γ/2π_MHz/T": -3.975, "Q_barn": -0.176, "natural_abundance_percent": 11.22, "tests_on_radicals": {"with pure d spin": {"all_electron_a_in_HSE06_MHz": 241, "VASP's_error_percent": {"HSE06": 16, "r²SCAN": 58}}, "with s-like spin": {"all_electron_a_in_HSE06_MHz": -255, "VASP's_error_percent": {"HSE06": -12, "r²SCAN": -9, "PBEsol": -10}}, "VASP's_error_in_b_in_HSE06_percent": 0}}}, "about_the_shells": "No symmetry was imposed on the runs. The approximate point group has those of the crystal's operations that keep the nearby atoms within 0.07 Å (0.2 Å in a flexible network, if its bonds match), and the main spins and their couplings within 15%, in HSE06 or on a mesh if one was run. Spins and tensors are averaged over it, since the supercell and its k-point often have less symmetry than the defect. Where they split like nuclei by more than that, the group found is too low. A shell is the nuclei of one element that lie about as far from the defect's middle and whose principal values match within about 5% of the largest, by symmetry or by chance. Its values are their mean, and its place, neighbours and axis are those of one of them. Only the defect's own atoms, those with the most spin and the most strongly coupled are given, and none that lies nearly as close to the defect's image in the next cell. The values are for one frozen structure, whose spin can be gathered on fewer atoms than ESR finds. A real centre that hops or tunnels between like distortions shows their average, and one on another of the host's sites may differ.", "approximate_point_group": "C1", "shells": [{"nucleus": "²⁹Si", "count": 1, "role": "the defect's own", "place_Å": "1.55 1.37 0.07", "from_the_nearest_atom_with_the_most_spin_Å": 1.74, "neighbours": "6 O at 1.74 to 1.91 Å", "spin_on_each_atom": {"HSE06": -0.013, "DD-PBE0": -0.012, "r²SCAN": -0.013, "PBEsol": -0.009}, "spin_in_its_sphere_in_HSE06": {"s": -0.004, "p": -0.008, "d": -0.002}, "isotropic_a_MHz": {"HSE06": 34.0, "DD-PBE0": 32.6, "r²SCAN": 31.3, "PBEsol": 27.7}, "axial_b_MHz": {"HSE06": -0.86, "DD-PBE0": -0.85, "r²SCAN": -0.68, "PBEsol": -0.76}, "principal_values_in_HSE06_MHz": [35.4, 34.3, 32.2], "axis_of_b_in_HSE06": "0.57 0.70 0.43"}, {"nucleus": "⁶⁹Ga", "count": 1, "role": "the defect's own", "place_Å": "-1.55 -1.37 -0.07", "from_the_nearest_atom_with_the_most_spin_Å": 2.89, "neighbours": "4 O at 1.89 to 1.96 Å", "spin_on_each_atom": {"HSE06": -0.001, "DD-PBE0": -0.001, "r²SCAN": -0.001, "PBEsol": 0.0}, "spin_in_its_sphere_in_HSE06": {"p": -0.001}, "isotropic_a_MHz": {"HSE06": -6.66, "DD-PBE0": -6.53, "r²SCAN": -6.89, "PBEsol": -6.34}, "axial_b_MHz": {"HSE06": 0.43, "DD-PBE0": 0.42, "r²SCAN": 0.38, "PBEsol": 0.39}, "principal_values_in_HSE06_MHz": [-7.17, -7.02, -5.79], "axis_of_b_in_HSE06": "0.86 0.43 -0.27", "quadrupole_coupling_eQVzz/h_MHz": {"HSE06": 23.5, "DD-PBE0": 23.4, "r²SCAN": 23.0, "PBEsol": 22.5}, "η_in_HSE06": 0.42}, {"nucleus": "¹⁷O", "count": 1, "role": "the one with the most spin in HSE06", "place_Å": "0.73 0.19 -0.92", "neighbours": "1 Si at 1.74 Å and 1 Zr at 2.39 Å", "spin_on_each_atom": {"HSE06": 0.713, "DD-PBE0": 0.696, "r²SCAN": 0.672, "PBEsol": 0.6}, "spin_in_its_sphere_in_HSE06": {"s": 0.011, "p": 0.594}, "isotropic_a_MHz": {"HSE06": -49.0, "DD-PBE0": -44.3, "r²SCAN": -89.1, "PBEsol": -28.9}, "core's_part_of_a_in_HSE06_MHz": 96.2, "axial_b_MHz": {"HSE06": -112, "DD-PBE0": -110, "r²SCAN": -107, "PBEsol": -92.9}, "principal_values_in_HSE06_MHz": [-274, 63.6, 63.2], "axis_of_b_in_HSE06": "0.97 -0.21 -0.09", "quadrupole_coupling_eQVzz/h_MHz": {"HSE06": -11.0, "DD-PBE0": -10.7, "r²SCAN": -10.1, "PBEsol": -8.44}, "η_in_HSE06": 0.86}, {"nucleus": "¹⁷O", "count": 1, "place_Å": "2.90 0.32 -0.77", "from_the_nearest_atom_with_the_most_spin_Å": 2.17, "neighbours": "1 Si at 1.91 Å, 1 Hf at 2.10 Å, 1 O at 2.17 Å and 1 Zr at 2.23 Å", "spin_on_each_atom": {"HSE06": 0.267, "DD-PBE0": 0.277, "r²SCAN": 0.285, "PBEsol": 0.307}, "spin_in_its_sphere_in_HSE06": {"s": 0.009, "p": 0.233}, "isotropic_a_MHz": {"HSE06": -62.6, "DD-PBE0": -59.5, "r²SCAN": -73.3, "PBEsol": -46.7}, "core's_part_of_a_in_HSE06_MHz": 38.5, "axial_b_MHz": {"HSE06": -45.3, "DD-PBE0": -46.5, "r²SCAN": -47.6, "PBEsol": -49.1}, "principal_values_in_HSE06_MHz": [-153, -17.8, -16.9], "axis_of_b_in_HSE06": "0.95 0.24 0.18", "quadrupole_coupling_eQVzz/h_MHz": {"HSE06": -3.28, "DD-PBE0": -3.36, "r²SCAN": -3.36, "PBEsol": -3.58}, "η_in_HSE06": 0.58}, {"nucleus": "¹⁷O", "count": 1, "place_Å": "-2.25 0.15 -0.93", "from_the_nearest_atom_with_the_most_spin_Å": 2.99, "neighbours": "1 Ga at 1.89 Å, 1 Zr at 2.15 Å and 1 Hf at 2.22 Å", "spin_on_each_atom": {"HSE06": 0.016, "DD-PBE0": 0.017, "r²SCAN": 0.021, "PBEsol": 0.027}, "spin_in_its_sphere_in_HSE06": {"s": 0.001, "p": 0.014}, "isotropic_a_MHz": {"HSE06": -3.29, "DD-PBE0": -3.14, "r²SCAN": -4.51, "PBEsol": -2.74}, "core's_part_of_a_in_HSE06_MHz": 2.33, "axial_b_MHz": {"HSE06": -3.02, "DD-PBE0": -3.14, "r²SCAN": -3.85, "PBEsol": -4.49}, "principal_values_in_HSE06_MHz": [-9.32, -0.31, -0.24], "axis_of_b_in_HSE06": "0.99 0.08 0.07", "quadrupole_coupling_eQVzz/h_MHz": {"HSE06": -4.02, "DD-PBE0": -4.0, "r²SCAN": -3.83, "PBEsol": -3.83}, "η_in_HSE06": 0.68}, {"nucleus": "¹⁷⁷Hf", "count": 1, "place_Å": "3.87 -1.45 -0.19", "from_the_nearest_atom_with_the_most_spin_Å": 3.61, "neighbours": "7 O at 2.10 to 2.27 Å", "spin_on_each_atom": {"HSE06": 0.0, "DD-PBE0": 0.0, "r²SCAN": 0.0, "PBEsol": 0.001}, "isotropic_a_MHz": {"HSE06": -7.89, "DD-PBE0": -7.94, "r²SCAN": -9.58, "PBEsol": -9.27}, "axial_b_MHz": {"HSE06": 0.35, "DD-PBE0": 0.36, "r²SCAN": 0.33, "PBEsol": 0.32}, "principal_values_in_HSE06_MHz": [-8.37, -8.11, -7.19], "axis_of_b_in_HSE06": "0.35 0.94 0.01"}, {"nucleus": "⁹¹Zr", "count": 1, "place_Å": "3.49 1.27 -2.70", "from_the_nearest_atom_with_the_most_spin_Å": 3.45, "neighbours": "7 O at 2.04 to 2.33 Å", "spin_on_each_atom": {"HSE06": -0.002, "DD-PBE0": -0.002, "r²SCAN": -0.002, "PBEsol": -0.001}, "spin_in_its_sphere_in_HSE06": {"s": -0.001, "d": -0.001}, "isotropic_a_MHz": {"HSE06": 4.0, "DD-PBE0": 4.14, "r²SCAN": 4.16, "PBEsol": 4.73}, "axial_b_MHz": {"HSE06": 0.19, "DD-PBE0": 0.19, "r²SCAN": 0.2, "PBEsol": 0.2}, "principal_values_in_HSE06_MHz": [4.38, 3.99, 3.63], "quadrupole_coupling_eQVzz/h_MHz": {"HSE06": -31.2, "DD-PBE0": -31.3, "r²SCAN": -30.5, "PBEsol": -31.1}, "η_in_HSE06": 0.92}, {"nucleus": "⁹¹Zr", "count": 1, "place_Å": "0.89 -1.37 -2.73", "from_the_nearest_atom_with_the_most_spin_Å": 2.39, "neighbours": "7 O at 2.01 to 2.39 Å", "spin_on_each_atom": {"HSE06": -0.004, "DD-PBE0": -0.004, "r²SCAN": -0.004, "PBEsol": -0.003}, "spin_in_its_sphere_in_HSE06": {"s": -0.001, "d": -0.003}, "isotropic_a_MHz": {"HSE06": 3.53, "DD-PBE0": 3.16, "r²SCAN": 3.23, "PBEsol": 2.86}, "axial_b_MHz": {"HSE06": -0.34, "DD-PBE0": -0.36, "r²SCAN": -0.35, "PBEsol": -0.42}, "principal_values_in_HSE06_MHz": [3.99, 3.76, 2.84], "axis_of_b_in_HSE06": "0.38 0.58 0.72", "quadrupole_coupling_eQVzz/h_MHz": {"HSE06": -56.9, "DD-PBE0": -56.4, "r²SCAN": -54.6, "PBEsol": -53.5}, "η_in_HSE06": 0.38}], "agreement_between_methods": {"about": "Each is against HSE06. The overlap is 1 − Σ|s − s′|/Σ(|s| + |s′|) over all atoms, and is 1 where their spins are the same. The counts and the mean are over the shells above that have a principal value of 5 MHz or more in HSE06, and the mean is of the changes' sizes, in the principal value whose axis lies nearest to that of HSE06's largest. DD-PBE0 has nearly HSE06's share of exact exchange in this host, so their agreement is little test.", "DD-PBE0": {"overlap_of_the_atoms'_spins": 0.98, "shells_with_the_same_sign_of_a": "6 of 6", "same_strongest_shell": true, "mean_change_in_the_largest_principal_value_percent": 2}, "r²SCAN": {"overlap_of_the_atoms'_spins": 0.96, "shells_with_the_same_sign_of_a": "6 of 6", "same_strongest_shell": true, "mean_change_in_the_largest_principal_value_percent": 14}, "PBEsol": {"overlap_of_the_atoms'_spins": 0.89, "shells_with_the_same_sign_of_a": "6 of 6", "same_strongest_shell": true, "mean_change_in_the_largest_principal_value_percent": 15}}, "host_crystal": {"space_group": "Pc", "primitive_cell_Å": ["0.0000 5.0511 0.0000", "-0.0077 0.0000 5.0781", "5.2654 0.0000 -0.0080"], "supercell_matrix": [[-2, 1, -1], [1, -2, -1], [-1, -2, 1]], "nearest_image_Å": 12.5}, "run_times": ["a rough start in PBEsol or PBEsol+U, an HSE06 relaxation, and the couplings in HSE06 and then in the three other methods, in VASP (144 atoms): 13,833 s on 16 vCPUs (AMD EPYC)."]}